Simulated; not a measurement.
{"formula": "NaMnScTe3", "space_group": "Cmcm", "property": "refractive index and optical absorption", "method": {"name": "r²SCAN+rVV10 by independent particles, moved to HSE06's gap, without excitons, local fields, phonons or spin–orbit coupling", "program": "dft", "known_error": "We have no test on magnets, and in our tests on 54 other crystals with direct gaps over 1.2 eV, it missed the refractive index measured below the gap by 3% on average."}, "notes": ["In a magnet one shift for all transitions is crude, and those within an ion's own shell, which colour many such crystals, are missing. If p, d or f levels of Te form a band edge, spin–orbit coupling mixes them, which can brighten a weak or forbidden transition, though not one that parity forbids, and can shrink the spread between polarisations.", "The onsets share the error of HSE06's gap. In our tests on eight chalcogenides of divalent manganese, HSE06 missed the measured gap by 0.3 eV on average, and was about 1 eV too narrow in the one oxide.", "The remaining notes are on the crystal's structure and ground state.", "Without a U, the gap in r²SCAN+rVV10 of a compound with moments on an open d shell can be several times too narrow.", "With spin–orbit coupling a gap in r²SCAN+rVV10 is usually too narrow, so it needn't be nearer the real one than the gap without.", "r²SCAN+rVV10 can choose the wrong magnetic order, or give one to a crystal that really has none."], "caution": "Some of these results are doubtful; see the notes after them.", "values": {"refractive_index_at_long_wavelengths": 2.91, "electronic_permittivity": 8.46, "refractive_index_at_589_nm": 4.1, "refractive_index_at_589_nm_by_polarisation": {"along a": 4.63, "along b": 3.3, "along c": 4.26}, "birefringence_at_long_wavelengths": 0.283, "birefringence_at_589_nm": 1.332, "abbe_number": null, "onset_of_direct_absorption_at_1_per_μm_eV": 1.9, "onset_above_band_gap_eV": 0.11, "onset_of_direct_absorption_at_10_per_μm_eV": 2.12, "direct_absorption_at_589_nm_per_μm": 9.0, "efficiency_of_an_ideal_solar_cell_0.5_μm_thick_by_direct_absorption_percent": 23.5}, "structure": {"cell": {"a": 4.18, "b": 14.518, "c": 11.199}, "sites": [["Na", "4c", 0, 0.2377, 0.25], ["Mn", "4c", 0, 0.5295, 0.25], ["Sc", "4a", 0, 0, 0], ["Te", "4c", 0, 0.9138, 0.25], ["Te", "8f", 0, 0.3646, 0.557]], "relaxed_in": "r²SCAN+rVV10", "starting_structure": "a calculated one from the Open Quantum Materials Database"}, "ground_state": {"method": "r²SCAN+rVV10", "program": "dft", "energy_above_hull_meV_per_atom": 46, "magnetic_order": "antiferromagnetic"}, "notes_on_the_results": {"notes": ["Every transition is moved up by 0.45 eV, which makes the least direct gap 1.83 eV, as in HSE06. The band gap in HSE06 is 1.79 eV, and without phonons nothing is absorbed between the two.", "The transition across r²SCAN+rVV10's least direct gap is forbidden or nearly so: its Kane energy 2|p|²/m is under 0.01 eV. The first transition at that point whose mean Kane energy is 1 eV or more lies 0.39 eV higher.", "Some polarisation reaches 1 per μm at 1.88 eV, and at 1.99 eV all of them do, a spread of 0.12 eV. By axis, it is first reached at 1.88 eV along a, 1.99 eV along b and 1.92 eV along c.", "Up to 9 eV, the mean ε₂, smoothed by 0.1 eV, has peaks of 10 at 2.5 eV, 8.3 at 4.2 eV and 7.2 at 7.0 eV.", "Light of 589 nm lies above the direct gap, so the index there is the real part of a complex one, which we haven't tested and which can change fast with the wavelength. The mean index doesn't rise from 656 nm to 486, where it is 3.67 and 3.39, so it has no Abbe number.", "Sunlight (AM1.5G) offers 19.9 mA/cm² above the band gap of 1.79 eV, of which a film 500 nm thick on a mirror, with no reflection at its front, absorbs 17.2. With only the radiative loss of a perfect absorber with that gap, a film's efficiency would be 23.5%.", "Spin–orbit coupling, which is left out, narrows the band gap by an estimated 0.17 eV, and may move the onsets by as much. The absorption at 589 nm could then be much stronger.", "The remaining notes are on the crystal's structure and ground state.", "The ground state's band edges weren't searched for again with spin–orbit coupling, so its gap with that may be too wide."]}, "run_times": {"this_property": ["HSE06 single point with band energies (24 atoms, 12 k-points, bands at 8 k-points, spin-polarised): 1.9 min on 32 vCPUs (Intel Xeon).", "r²SCAN+rVV10 single point with independent-particle optics (24 atoms, 60 k-points, 326 bands, k·p interpolation between the k-points, spin-polarised): 6.1 min on 16 vCPUs (Intel Xeon).", "r²SCAN+rVV10 single point with independent-particle optics (24 atoms, 60 k-points, 1 k-point for the optics, 77 empty bands, spin-polarised): 1.8 min on 16 vCPUs (Intel Xeon).", "Together these used 3.1 vCPU-hours."]}}